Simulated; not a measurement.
{"formula": "CaFeNb2N4", "space_group": "Cmcm", "property": "electric field gradients and quadrupole couplings", "method": {"name": "r²SCAN", "program": "dft", "known_error": "In our tests on 74 crystals, none a known magnet or with a U, 83 quadrupole couplings lay typically 10% from the measured ones, but small ones can be far off, and in four salts with nearly degenerate d orbitals Fe's Mössbauer splittings were mostly 1.6 to 3 times too large."}, "notes": ["The gradients are for atoms at rest. Vzz is the tensor's principal value of largest size. A coupling is the size of eQVzz/h, for the isotope's tabulated quadrupole moment Q (Stone, IAEA, INDC(NDS)-0833, 2021). A site's number counts its element's sites in the structure's order.", "The gradients are those of the magnetic state, whose order, uneven filling of the orbitals or slight distortion can give a site a gradient or an asymmetry that the structure's symmetry forbids. Where it makes a site's atoms differ, the largest is given. An NQR line leaves out the hyperfine field of that order, which would split it.", "The remaining notes are on the crystal's structure and ground state.", "r²SCAN can give a metal moments that are too large, or that the real one lacks, and can choose the wrong order."], "caution": "Some of these results are doubtful; see the notes after them.", "values": {"sites": {"Ca": {"Vzz_1e21_V_per_m2": 2.89, "asymmetry": 0.16, "isotope": "43Ca", "quadrupole_coupling_size_MHz": 2.85, "highest_NQR_line_MHz": 0.608}, "Fe": {"Vzz_1e21_V_per_m2": 3.64, "asymmetry": 0.85}, "Nb": {"Vzz_1e21_V_per_m2": -3.21, "asymmetry": 0.54, "Vzz_axis": "towards a neighbouring N", "isotope": "93Nb", "quadrupole_coupling_size_MHz": 24.9, "highest_NQR_line_MHz": 4.04}, "N1": {"Vzz_1e21_V_per_m2": 1.19, "asymmetry": 0.27, "isotope": "14N", "quadrupole_coupling_size_MHz": 0.59, "highest_NQR_line_MHz": 0.482}, "N2": {"Vzz_1e21_V_per_m2": 0.99, "asymmetry": 0.55, "isotope": "14N", "quadrupole_coupling_size_MHz": 0.488, "highest_NQR_line_MHz": 0.433}, "N3": {"Vzz_1e21_V_per_m2": 0.6, "asymmetry": 0.48, "isotope": "14N", "quadrupole_coupling_size_MHz": 0.295, "highest_NQR_line_MHz": 0.256}}}, "structure": {"cell": {"a": 3.125, "b": 10.7, "c": 10.813}, "sites": [["Ca", "4c", 0, 0.1066, 0.25], ["Fe", "4c", 0, 0.8405, 0.25], ["Nb", "8f", 0, 0.3694, 0.0481], ["N", "4a", 0, 0, 0], ["N", "4c", 0, 0.4405, 0.25], ["N", "8f", 0, 0.2717, 0.6115]], "relaxed_in": "r²SCAN", "starting_structure": "a calculated one from the Alexandria database"}, "ground_state": {"method": "r²SCAN", "program": "dft", "energy_above_hull_meV_per_atom": 34, "magnetic_order": "antiferromagnetic"}, "notes_on_the_results": {"notes": ["By Löwdin's projections, Nb's d orbitals hold 3.72 electrons, and dxy + dx²−y² − (dxz + dyz)/2 − dz² is +0.02, with z along the axis of Vzz. These counts move charge from anions to cations, so they compare only between sites with like neighbours, and to about 0.03 electron. A positive imbalance makes Vzz more positive, but uneven p orbitals, which aren't counted, often outweigh it.", "At Ca, Fe, N1, N2 and N3, a coarser mesh of k-points may change the gradient by up to a quarter, or by 0.04 × 10²¹ V/m² where it is small.", "Where the asymmetry is near 1, Vzz's sign and axis say little.", "The remaining notes are on the crystal's structure and ground state.", "A non-collinear magnetic order, of which none was calculated, is likely to be lower.", "In its magnetic order, a distortion shifts atoms by up to 0.01 Å, which is averaged out in the structure that is given.", "The ground state's bands, in r²SCAN, touch or overlap only slightly, and that functional can close a real gap."]}, "run_times": {"this_property": ["r²SCAN single point with electric field gradients, 2 runs (32 atoms, spin-polarised): 82 s (168 k-points) and 1.8 min (280 k-points) on 16 vCPUs (AMD EPYC).", "r²SCAN single point (32 atoms, 320 k-points, spin-polarised): 3.0 min on 16 vCPUs (AMD EPYC).", "Together these used 99 vCPU-minutes."]}}